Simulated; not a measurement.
{"formula": "Ca2Ni2Zn3", "space_group": "C2/m", "property": "optical response and colour of a metal", "method": {"name": "r²SCAN", "program": "dft", "known_error": "In our tests on 21 metals, its reflectance near 633 nm missed the measured one by 4 percentage points in the median, but by 19 to 28 in copper, TiN and AuAl₂, and in an earlier test by 38 in VN."}, "notes": ["The spectrum is that of independent particles, without local fields or spin–orbit coupling. The free electrons' damping isn't calculated, but taken as 0.1 eV. The transitions between bands are smeared by 0.1 eV, and their lifetimes, which would smooth peaks and dips, are left out.", "A reflectance is a flat surface's at normal incidence, and the colour is that of its mirror reflection in daylight. They and ε are means over polarisations. The film is free-standing and has that mean ε, and the sunlight is AM1.5G. The sphere is far smaller than the wavelength, and a value for a range is a mean over photon energy. The dip is the lowest clear local minimum from 390 to 750 nm, and its place is only rough.", "The lowest plasmon is taken as the first energy at which ε₁ rises through zero with an ε₂ under 2, or under 5 if that zero is sharp. The strongest peak of energy loss can lie far higher. Over 8 eV ε₁ often grazes zero, so the plasmon can be many eV wide, and another zero could have counted. Its energy hasn't been tested against measurement."], "values": {"unscreened_plasma_energy_of_free_electrons_eV": 4.55, "least_unscreened_plasma_energy_over_polarisations_eV": 3.26, "polarisation_of_plasmon_and_onset": "in the direction in which the crystal conducts best", "lowest_plasmon_eV": 11.37, "interband_onset_eV": null, "reflectance_percent": {"450 nm": 49, "550 nm": 53, "633 nm": 58, "650 nm": 59}, "permittivity_at_633_nm": {"ε1": -6.2, "ε2": 11}, "dip_in_reflectance": {"wavelength_nm": 480, "reflectance_percent": 49}, "interband_ε2": {"0.5 eV": 94, "0.75 eV": 52, "1 eV": 28, "1.25 eV": 18, "1.5 eV": 13, "2 eV": 11, "3 eV": 9.9, "5 eV": 4.0}, "plasmonic_quality_−ε1/ε2_at_633_nm": 0.55, "colour_CIELAB": {"L*": 78, "a*": 3, "b*": 4, "C*": 5}, "sunlight_absorbed_by_an_opaque_piece_percent": 36, "daylight_through_a_10_nm_film_percent": 38, "width_of_hyperbolic_range_eV": 0.0, "absorption_of_a_small_sphere_in_water_um2_per_um3": {"400 to 700 nm": 23, "700 to 1350 nm": 6.3}, "mean_interband_ε2_from_800_to_2500_nm": 36}, "structure": {"cell": {"a": 10.207, "b": 3.984, "c": 7.003, "beta": 117.89}, "sites": [["Ca", "4i", 0.3625, 0, 0.2319], ["Ni", "4i", 0.3758, 0, 0.8043], ["Zn", "2a", 0, 0, 0], ["Zn", "4i", 0.156, 0, 0.4315]], "relaxed_in": "r²SCAN", "starting_structure": "a calculated one from the Open Quantum Materials Database"}, "ground_state": {"method": "r²SCAN", "program": "dft", "energy_above_hull_meV_per_atom": 0, "magnetic_order": "none"}, "notes_on_the_results": {"notes": ["The free electrons' plasma energy is 4.55 eV (5.1 along b, 5.0 at 47° from c and 3.3 at 19° from a). The plasmon is given for light polarised in the direction in which the crystal conducts best. That polarisation's ε₁ first rises through zero at 6.54 eV, but with an ε₂ of 2.5 that is too damped to count as a plasmon. With such a loss a zero counts only if its width is under a fifth of its energy, and this one's width is 3.61 eV. The lowest zero that is sharp, or has little loss, is the plasmon at 11.37 eV.", "For light polarised in the direction in which the crystal conducts best, the ε₂ of the transitions between bands is already over 1 at 0.3 eV, the lowest energy that is looked at, so no onset is given. A clear window, in which it stays under 1 just above the plasmon, is looked for only where the plasmon lies under 5 eV.", "At 633 nm, by axis, ε is −10 + 11i along b, −7.3 + 12i at 41° from c and −0.84 + 10i at 13° from a. Depending on the polarisation, the reflectance runs from 44 to 68%, a contrast of 23 points by the unrounded values.", "The absorption of a small sphere of it in water has no strong, clear peak between 0.5 and 5 eV, but rises to 114 μm² per μm³ by 5 eV. The sphere's plasmon needs ε₁ near −3.5 and a small ε₂.", "From 2.53 eV to 3.25 eV, ε₁ is negative for one polarisation and positive for another, and that is the widest of several such stretches. But to count as hyperbolic it has to be larger in size than ε₂ in both, and no such range is 0.05 eV wide. Within that stretch it comes nearest at 2.76 eV, where ε is −5.9 + 10i along b and 1.1 + 8.5i at 7° from a."]}, "run_times": {"this_property": ["r²SCAN single point with independent-particle optics (7 atoms, 480 k-points, 58 empty bands, k·p interpolation between the k-points): 39 min on 4 vCPUs (AMD EPYC)."]}}